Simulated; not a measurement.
{"property": "formation energy and charge levels of a defect in a 2D semiconductor or insulator", "host": "monolayer TiS₃ (ZrSe₃ type)", "formula": "TiS3", "defect": "Cl on an inner site of S", "symbol": "Cl_S(inner)", "series": ["Atoms on an inner site of S, in monolayer TiS₃, with what is put in changing", "Monolayers with Cl on the site of an anion, with the host changing"], "method": "Plane-wave PAW DFT in our DFT code, on a free-standing monolayer that repeats only in its plane, with no symmetry and no vibrations. r²SCAN+rVV10 made 56 rough relaxations in a cell of 64 sites at one k-point, from different sites, remade bonds, random moves and net spins, and from the lowest neutral shapes among 120 relaxations in the learned potential PET-MAD and in another. r²SCAN+rVV10 relaxed the lowest few at each charge in the main cell of 192 sites at Γ, and HSE06, which has no dispersion here, relaxed the lowest few of those, and each charge's shape at the next. r²SCAN+rVV10 also tried HSE06's lowest. rev-vdW-DF2 relaxed only r²SCAN+rVV10's lowest, or failing that HSE06's. Each of these three functionals has its own lattice, which is held. Forces were brought under 0.025 eV/Å. The charges from −2 to +2 were tried. The screened hybrid is a single point on HSE06's structure. It is r²SCAN with a share of exact exchange that follows the sheet's calculated screening, from 8% at short range to 100% at long range. Spin–orbit coupling is only in the values that name it, which are single points with any moment along the normal. Each listed charge's lowest state in the main cell was tested by our DFT code's search for lower electronic states. A charged cell is corrected to a lone defect by our own form of the dielectric-slab correction (after Komsa and others, Phys. Rev. X 4, 031044), with r²SCAN+rVV10's static polarisabilities and the far atoms' potentials.", "lab_check_and_known_error": "This kind missed its lab check for levels, sites and ionisation energies, and passed it for the type of doping. The levels were measured by tunnelling in Mo and W dichalcogenides on substrates, while these sheets are free, and are themselves uncertain by 0.1 to 0.35 eV. With spin–orbit shifts added, HSE06's one-electron levels missed 21 measured depths by 0.30 eV on average (14% of the gap, against a mark of 10%), mostly by being shallower, and ordered 87% of clearly different pairs rightly. Its charge transition levels missed 12 by 0.29 eV (15%), the screened hybrid's by 0.27 (14%), and both ordered only 55% rightly. HSE06 had the measured type of doping in 24 of 26 cases, and the site, shape or spin in 10 of 14, some of them measured on thicker crystals, and two hosts' ionisation energies missed by 3% on average. Before doubtful measurements were set aside those were 25 of 29, 10 of 15 and, for three hosts, 6%. No formation energy was checked against a measurement. In r²SCAN+rVV10, and mostly in Mo and W dichalcogenides, a cell about twice as large moved formation energies and levels by 0.02 eV on average (under 1% of the mean energy or gap), though a shallow carrier's can move by 0.2. In that functional VASP repeated 49 formation energies to 0.02 eV on average (0.7% of their mean size), and 99 levels to under 0.01 eV (0.3% of the gap). In 59 cases from across this kind, a search with three times the starts found an HSE06 state that was over 0.1 eV lower (4% of a typical gap) at 10 of 195 charges, by up to 0.85 eV, though at none in a Mo or W dichalcogenide.", "definitions": "A defect counts as named while its guests stay near their sites and no other atom leaves its own by most of a bond. Other defects of the same atoms, such as swaps, weren't searched in full. Charge transition levels are thermodynamic, between the lowest shapes and spins found at each charge, and include the weakly screened energy of charging a sheet in vacuum. Of the band gaps, only the screened hybrid's and G₀W₀'s have that energy too, so a level just beyond another method's edge (a negative depth) can be inside a free sheet's gap. The screened hybrid's depths can be a few tenths of an eV too large, as its gap is mostly wider than G₀W₀'s and lacks spin–orbit coupling. A substrate or a dielectric would narrow the gap, and make donors and acceptors shallower. A carrier spreads over the cell if its mean weight on the outer half of the atoms is over 60% of that on all. A charge that is only such a carrier isn't counted, and a method that doesn't hold a charge has no value for its levels. A defect that is positive at mid-gap acts as a donor, and one that is negative as an acceptor, while a neutral one may still be a deep trap. There two charges are given where a level lies within 0.1 eV, and a neutral defect's spread carrier counts as given up. The screening length is 2π times the in-plane polarisability. One-electron levels are Kohn–Sham eigenvalues above that method's valence band, aligned by the far atoms with no charge correction. They're among the ten bands on either side of the last filled one, less those that spread over the cell. Without spin or spin–orbit coupling each holds two electrons. HSE06's solid reservoirs have r²SCAN+rVV10's cells, which are scaled to its own minimum unless they hold layers, chains or molecules. In a limit that is rich in one of the host's elements, the monolayer sets the other's, and no further compound is considered. A method in which the monolayer is unstable against its elements has no such limits. Heights count from the bent sheet, and nearest atoms are in Å from the defect's middle, with z along the normal. Moments are Hirshfeld's. A small v is a vacancy.", "notes": ["At the charge +2, r²SCAN+rVV10 didn't hold a further hole at the defect.", "At the charge -1, r²SCAN+rVV10 didn't hold a further electron at the defect.", "At the charge -2, r²SCAN+rVV10 didn't hold a further electron at the defect."], "host_values": {"lattice_constants_Å": {"HSE06": [3.395, 5.007], "r²SCAN+rVV10": [3.401, 5.007], "rev-vdW-DF2": [3.396, 4.993]}, "bonds_in_HSE06_Å": {"S–S": [2.03], "Ti–S": [2.44, 2.47, 2.66]}, "band_gap_eV": {"HSE06": 1.09, "screened hybrid": 1.51, "r²SCAN+rVV10": 0.52, "rev-vdW-DF2": 0.3, "r²SCAN+rVV10 with spin–orbit coupling": 0.52, "G₀W₀ from r²SCAN, on HSE06's structure": 1.37}, "valence_band_from_the_vacuum_eV": {"HSE06": -5.76, "screened hybrid": -6.03, "r²SCAN+rVV10": -5.59, "rev-vdW-DF2": -5.58, "r²SCAN+rVV10 with spin–orbit coupling": -5.59}, "static_screening_length_in_r²SCAN+rVV10_Å": 69.6, "formation_energy_eV_per_formula_unit": {"HSE06": -4.48, "r²SCAN+rVV10": -4.47, "rev-vdW-DF2": -4.16}}, "formation_energy_when_neutral_eV": {"caution": "Some of these results are doubtful; see the notes after them.", "from Cl₂ gas and α-S": {"HSE06": -0.04, "r²SCAN+rVV10": -0.58, "rev-vdW-DF2": -0.56}, "on the two limits": "They are lower bounds, since a guest's own compounds with the host's elements may form first, which can raise them by several eV.", "Ti-rich, with Cl from Cl₂ gas": {"HSE06": -1.53, "r²SCAN+rVV10": -2.07, "rev-vdW-DF2": -1.95}, "S-rich, with Cl from Cl₂ gas": {"HSE06": -0.04, "r²SCAN+rVV10": -0.58, "rev-vdW-DF2": -0.56}, "notes_on_the_results": {"caution": ["The defect overlaps its images, so this value depends on the cell's size. In r²SCAN+rVV10 it moves by +0.22 eV from Γ to the zone's boundary. In r²SCAN+rVV10 and rev-vdW-DF2 a carrier spreads over the cell, unlike in HSE06."]}}, "charge_with_the_Fermi_level_at_mid_gap": {"HSE06": "+1", "screened hybrid": "+1 or 0", "r²SCAN+rVV10": "+1", "rev-vdW-DF2": "+1"}, "charges_stable_within_the_gap": {"HSE06": [1, 0], "screened hybrid": [1, 0]}, "charge_transition_levels": [{"transition": "(+1/0)", "caution": "Some of these results are doubtful; see the notes after them.", "from_the_vacuum_eV": {"HSE06": -5.05, "screened hybrid": -5.2, "r²SCAN+rVV10": -5.39, "rev-vdW-DF2": -5.58, "r²SCAN+rVV10 with spin–orbit coupling": -5.39}, "above_the_valence_band_eV": {"HSE06": 0.72, "screened hybrid": 0.83, "r²SCAN+rVV10": 0.2, "rev-vdW-DF2": 0.0, "r²SCAN+rVV10 with spin–orbit coupling": 0.2}, "below_the_conduction_band_eV": {"HSE06": 0.38, "screened hybrid": 0.68, "r²SCAN+rVV10": 0.32, "rev-vdW-DF2": 0.3, "r²SCAN+rVV10 with spin–orbit coupling": 0.32}, "notes_on_the_results": {"caution": ["The defect overlaps its images, so this value depends on the cell's size. In r²SCAN+rVV10 it moves by +0.20 eV from Γ to the zone's boundary. In r²SCAN+rVV10, rev-vdW-DF2 and r²SCAN+rVV10 with spin–orbit coupling a carrier spreads over the cell, unlike in HSE06."]}}], "agreement_of_the_methods": "HSE06, r²SCAN+rVV10 and rev-vdW-DF2 agree on the sign of the formation energy from the elements, and span 0.54 eV, or 93% of the largest. HSE06, screened hybrid, r²SCAN+rVV10 and rev-vdW-DF2 agree on its charge at mid-gap, though a level lies close to there. From the vacuum, the 4 functionals' (+1/0) levels span 0.53 eV, or 49% of HSE06's gap.", "states": [{"charge": 1, "method": "HSE06", "net_spin_μB": 0, "structure": "One Cl lies on a site of S, with 4 Ti at 2.51 (×2) and 2.78 (×2) Å.", "Bader_charges_e": ["Cl -0.68"], "one_electron_levels_in_the_gap_eV": {"HSE06": [], "r²SCAN+rVV10 with spin–orbit coupling": ["0.44 (×2): empty"]}, "charge_correction_eV": 0.7, "nearest_atoms": ["Cl 0.00 0.00 0.45", "Ti -1.76 0.00 -1.34", "Ti 1.76 0.00 -1.34", "Ti 0.00 -2.63 1.34", "Ti 0.00 2.63 1.34", "S 1.70 2.51 -0.42", "S -1.70 2.51 -0.42", "S 1.70 -2.51 -0.42", "S -1.70 -2.51 -0.42", "S 1.67 -1.53 2.80", "S -1.67 -1.53 2.80", "S -1.67 1.53 2.80", "S 1.67 1.53 2.80", "S 0.00 -1.01 -2.76", "S 0.00 1.01 -2.76", "S -3.38 0.00 0.45", "S 3.38 0.00 0.44"]}, {"charge": 0, "method": "HSE06", "net_spin_μB": 1, "structure": "One Cl lies on a site of S, with 4 Ti at 2.50 (×2) and 2.78 (×2) Å.", "largest_moments_μB": ["Ti 0.15", "Ti 0.15", "Ti 0.08", "Ti 0.08"], "Bader_charges_e": ["Cl -0.69"], "one_electron_levels_in_the_gap_eV": {"HSE06": ["0.88: up, filled, 70% on Ti, 29% on S"], "r²SCAN+rVV10 with spin–orbit coupling": []}, "nearest_atoms": ["Cl 0.00 0.00 0.44", "Ti 1.75 0.00 -1.35", "Ti -1.75 0.00 -1.35", "Ti 0.00 -2.63 1.33", "Ti 0.00 2.63 1.33", "S 1.69 -2.52 -0.42", "S 1.69 2.52 -0.42", "S -1.69 -2.52 -0.42", "S -1.69 2.52 -0.42", "S 1.67 -1.53 2.80", "S -1.67 -1.53 2.80", "S -1.67 1.53 2.80", "S 1.67 1.53 2.80", "S 0.00 -1.01 -2.79", "S 0.00 1.01 -2.79", "S 3.38 0.00 0.44", "S -3.38 0.00 0.44"]}], "run_times": ["r²SCAN+rVV10 single point in our DFT code (64 atoms): 19 s on 4 vCPUs (AMD EPYC).", "r²SCAN+rVV10 rough relaxations of the search, up to eight in turn, in our DFT code, 13 runs (64 atoms): 27 to 999 s each on 4 vCPUs (AMD EPYC 9755).", "relaxations with a learned potential, and not DFT (64 atoms): 7 s on one shared H100.", "relaxations with the learned potential PET-MAD, and not DFT (64 atoms): 194 s on 16 vCPUs (Intel Xeon).", "r²SCAN+rVV10 single point in our DFT code, 4 runs (192 atoms): 58 to 232 s each on 16 vCPUs (AMD EPYC, AMD EPYC 9755, Intel Xeon 6975P-C).", "r²SCAN+rVV10 relaxation in our DFT code, 7 runs (192 atoms): 106 to 373 s each on 16 vCPUs (AMD EPYC 9755, Intel Xeon Platinum 8488C).", "HSE06 single point in our DFT code (192 atoms): 14 s on one H200.", "HSE06 relaxation in our DFT code, 2 runs (192 atoms): 18 to 21 s each on one H100.", "HSE06 search for a lower electronic state in our DFT code, 2 runs (192 atoms): 51 to 57 s each on one H100.", "r²SCAN+rVV10 search for a lower electronic state in our DFT code, 2 runs (192 atoms): 470 to 1,082 s each on 16 vCPUs (AMD EPYC 9755, Intel Xeon 6975P-C).", "screened hybrid single point in our DFT code (192 atoms): 42 s on one H200.", "screened hybrid single point with a search for a lower electronic state in our DFT code, 2 runs (192 atoms): 54 to 153 s each on one H100.", "rev-vdW-DF2 single point in our DFT code (192 atoms): 39 s on 16 vCPUs (AMD EPYC).", "rev-vdW-DF2 relaxation with a search for a lower electronic state in our DFT code, 2 runs (192 atoms): 167 to 726 s each on 16 vCPUs (AMD EPYC 9755, Intel Xeon Platinum 8124M).", "r²SCAN+rVV10 spin–orbit single point in our DFT code (192 atoms): 20 s on one H200.", "r²SCAN+rVV10 spin–orbit single point with a search for a lower electronic state in our DFT code, 2 runs (192 atoms): 32 to 52 s each on one H100."]}